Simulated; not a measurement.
{"formula": "Bi4Sb3Te", "space_group": "Pm", "property": "Bader charges", "method": {"name": "r²SCAN+rVV10, with Bader's analysis of the density", "program": "our DFT code", "known_error": "In our tests on over 100 crystals, our DFT code's and VASP's mean charges of an element differed by 0.01 e in the median, and by about 0.3 e at most, in perchlorates, where our DFT code's match a calculation with all the electrons."}, "notes": ["Sites are numbered by element in the order of the structure's list, and are given only where an element's atoms differ by 0.05 e or more.", "A Bader charge is not an oxidation state: in a salt it's usually smaller, and in an alloy it also counts how the atoms share the space.", "Our own script averages the atoms' charges, and gives any maximum of the density on a bond between two like atoms of a non-metal or metalloid to those atoms.", "Electrons between the atoms, as in an electride, count as an atom's unless the density has a maximum there.", "The values leave out spin–orbit coupling."], "values": {"mean_charges_e": {"Bi": 0.33, "Sb": -0.29, "Te": -0.47}, "charges_of_unlike_sites_e": {"Bi1": 0.33, "Bi2": 0.38, "Bi3": 0.29, "Bi4": 0.33, "Sb1": -0.27, "Sb2": -0.26, "Sb3": -0.33}, "mean_basin_volumes_Å3": {"Bi": 30.8, "Sb": 33.6, "Te": 36.4}}, "structure": {"cell": {"a": 7.84, "b": 4.398, "c": 7.951, "beta": 108.22}, "sites": [["Bi", "1a", 0, 0, 0], ["Bi", "1a", 0.486, 0, 0.4861], ["Bi", "1b", 0.0053, 0.5, 0.5115], ["Bi", "1b", 0.4986, 0.5, 0.0177], ["Sb", "1a", 0.2166, 0, 0.7473], ["Sb", "1a", 0.7163, 0, 0.2472], ["Sb", "1b", 0.2201, 0.5, 0.2475], ["Te", "1b", 0.7153, 0.5, 0.747]], "relaxed_in": "r²SCAN+rVV10", "starting_structure": "a calculated one from the Alexandria database"}, "ground_state": {"method": "r²SCAN+rVV10", "program": "our DFT code", "energy_above_hull_meV_per_atom": 53, "magnetic_order": "none"}, "run_times": {"this_property": ["Our DFT code, r²SCAN+rVV10 single point with Bader charges (8 atoms, 336 k-points): 23 s on 16 vCPUs (AMD EPYC)."]}}